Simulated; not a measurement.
{"formula": "Ta2VW5", "space_group": "I4/mmm", "property": "orbital make-up of the electronic states", "method": {"name": "r²SCAN, with Löwdin's projections of the states", "program": "our DFT code", "known_error": "In our tests on 61 crystals, our DFT code and VASP agreed within 0.05 eV on a centre and 1 point on a share nine times in ten, but another choice of orbitals often changes a share by 10 to 60% of itself, and typically moves a centre by 0.1 eV, or by 0.3 for an early metal's d and 0.7 for a metal's p."}, "notes": ["Our DFT code projects the states on free atoms' orbitals, made orthogonal by Löwdin's method, and our own script averages over energy, so counts and shares are approximate.", "A shell's centre is the mean energy of the middle 80% of its filled states, over all its element's atoms, and its marks are the means around their 10% and 90% points. Its count includes its share of the bonds, so a formally empty shell has one too.", "Energies are from the Fermi level, and states are counted down to −17 eV. A shell may have gaps between its marks, so its centre is a mean and needn't be a level. Weight in a distant band can pull a mark far out, and the centre too.", "Densities of states are of both spins, and are converged to about 5%, except beside narrow peaks and in dips. Those at the Fermi level are averaged over about 0.1 eV, so beside a steep edge they take in its tail.", "The rest of the states lies in shells that aren't named, such as most elements' outer s, or in no orbital, as between the atoms. Most metals' empty p shells aren't projected on, so their neighbours' counts and shares take in part of that weight.", "These states are calculated without spin–orbit coupling, which would split Ta 5d and W 5d."], "structure": {"cell": {"a": 6.347, "c": 6.355}, "sites": [["Ta", "4c", 0, 0.5, 0], ["V", "2a", 0, 0, 0], ["W", "2b", 0, 0, 0.5], ["W", "8f", 0.25, 0.25, 0.25]], "relaxed_in": "r²SCAN", "starting_structure": "a calculated one from the Alexandria database"}, "values": {"filled_shells": {"Ta 5d": {"electrons_per_atom": 4.1, "centre_eV": -2.34, "lower_mark_eV": -4.6, "upper_mark_eV": -0.6}, "V 3d": {"electrons_per_atom": 3.8, "centre_eV": -1.47, "lower_mark_eV": -3.7, "upper_mark_eV": -0.4}, "W 5d": {"electrons_per_atom": 5.0, "centre_eV": -2.32, "lower_mark_eV": -4.5, "upper_mark_eV": -0.6}}, "states_at_the_fermi_level_per_eV_per_atom": 0.47, "mean_states_per_eV_per_atom_in_ranges_from_the_fermi_level": {"−1.5 to 0 eV": 1.19, "−0.3 to 0 eV": 0.7, "0 to 0.3 eV": 0.4, "0 to 1.5 eV": 0.42}, "shares_at_the_fermi_level_percent": {"W 5d": 48, "V 3d": 16, "Ta 5d": 15, "the rest": 21}, "states_at_the_fermi_level_per_eV_per_atom_of_its_element": {"Ta 5d": 0.28, "V 3d": 0.59, "W 5d": 0.36}}, "ground_state": {"method": "r²SCAN", "program": "our DFT code", "energy_above_hull_meV_per_atom": 49, "magnetic_order": "none"}, "notes_on_the_results": {"notes": ["Within 1.5 eV of the Fermi level the density of states, per eV and atom and averaged over about 0.1 eV, is highest (1.53) at −0.90 eV. It stays above half of that from −2.63 to −0.18 eV, which reaches beyond those 1.5 eV. Within 1.5 eV of the Fermi level it is lowest (0.31) at +0.35 eV."]}, "run_times": {"this_property": ["Our DFT code, r²SCAN single point with density of states (8 atoms, 8×8×8 k-mesh, 15×15×15 k-mesh for the density of states): 19 s on 16 vCPUs (AMD EPYC)."]}}